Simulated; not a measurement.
{"formula": "K2Na3TlO4", "space_group": "Pnnm", "property": "band gap", "method": {"name": "HSE06, without phonons or spin–orbit coupling, but for the values that name the coupling", "program": "dft", "known_error": "In our tests on 150 semiconductors to which it gave 1 to 4 eV, HSE06 missed the measured gap by 0.3 eV on average, and was up to about 1 eV too narrow in ionic ones."}, "notes": ["The change that spin–orbit coupling makes to the gap is from HSE06 made self-consistent with it.", "The remaining notes are on the crystal's structure and ground state.", "A real form can lie above another if it is made at high pressure or temperature. DFT can also misrank two forms, as r²SCAN puts rutile above anatase, and hcp Co above bcc."], "caution": "The crystal's structure or ground state is in some doubt; see the notes after the results.", "structure": {"cell": {"a": 9.221, "b": 9.551, "c": 7.678}, "sites": [["K", "4e", 0, 0, 0.2462], ["K", "4g", 0.2625, 0.2503, 0], ["Na", "4g", 0.2598, 0.9148, 0], ["Na", "8h", 0.0162, 0.3484, 0.2507], ["Tl", "4g", 0.227, 0.6197, 0], ["O", "4g", 0.0477, 0.7775, 0], ["O", "4g", 0.4393, 0.7224, 0], ["O", "8h", 0.1982, 0.5151, 0.2455]], "relaxed_in": "r²SCAN", "starting_structure": "a calculated one from the Materials Project"}, "values": {"band_gap_eV": 2.75, "gap_type": "direct", "valence_top_at": "Γ", "conduction_bottom_at": "Γ", "least_direct_gap_eV": 2.75, "band_gap_with_spin_orbit_eV": 2.76, "least_direct_gap_with_spin_orbit_eV": 2.76}, "ground_state": {"method": "r²SCAN", "program": "dft", "energy_above_hull_meV_per_atom": 6, "band_gap_eV": 1.83, "band_gap_with_spin_orbit_eV": 1.83, "magnetic_order": "none"}, "notes_on_the_results": {"notes": ["The remaining notes are on the crystal's structure and ground state.", "The crystal lies 6 meV per atom above another structure of this formula, one from our own calculations in space group P2_1/m."]}, "run_times": {"this_property": ["HSE06 single point with band energies (40 atoms, 3×3×3 k-mesh, bands at 7 k-points): 46 s on 32 vCPUs (AMD EPYC).", "HSE06 single point (40 atoms, 8 k-points): 24 s on 16 vCPUs (AMD EPYC).", "HSE06+SOC single point (40 atoms, 8 k-points): 1.7 min on 32 vCPUs (AMD EPYC).", "Together these used 86 vCPU-minutes."]}}